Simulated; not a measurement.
{"series": "Hyperfine couplings: added H atoms in amorphous In–Ga oxide (In:Ga = 1:1)", "what_changes": "the site", "about": "These values are gathered from the members' own records, and the series may have further members that aren't given here. A pair of members is compared in the methods that have both. The methods disagree on it if two put it in opposite orders, each by more than any stated margin, and it's otherwise too close to tell if one is within that margin. Signs are counted likewise. A percentage is null where the mean size is within the margin. Agreement between methods doesn't show that they're right.", "quantities": [{"quantity": "the standard deviation of the whole ESR pattern at charge 0 (with a neutral H atom or a hole on O), in mT", "methods_and_checks": ["Plane-wave PAW DFT in VASP 6.6.1, with the potentials In_d, Ga_d_GW, Zn, O and H, at 450 eV, in a periodic amorphous cell of about 72 metal atoms, made self-consistent at the one k-point (¼, ¼, ¼). Each run begins with a rough one in PBEsol, which in a charged cell gives a BRMIX warning, as it starts from neutral atoms. Every run is a single point at a structure that r²SCAN relaxed in our DFT code, in a cell that a learned potential had quenched. A defect's structure is a minimum from a search about one site. It needn't be the lowest there, nor its charge the stable one. The cell has one defect for about 100 O, and a uniform background cancels any charge. Its O are matched to the perfect film's by the least movement, which also names any vacant site, and a distance from the defect is from the nearest of that site and its H. r²SCAN and LAK are meta-GGAs, and HSE06 is a screened hybrid. A hyperfine coupling, as ESR or ENDOR sees it, is between the cell's one unpaired electron and a nucleus, with the atoms at rest, scalar relativity and no spin–orbit coupling. It has an isotropic (Fermi contact) part and a dipolar one, and its principal values include both. The core's polarisation is included for O, and left out for the metals. The nuclear g-factors are 5.586 for ¹H, −0.758 for ¹⁷O, 1.231 for ¹¹⁵In, 1.344 for ⁶⁹Ga and 0.350 for ⁶⁷Zn, from PySCF's table. An atom's spin is that within its own sphere, so the atoms' spins add up to less than one, and H's small sphere holds only about 37% of a neutral H atom's. The spread is the share of the atoms over which the spin lies, by the participation ratio of their spins' sizes. The pattern's standard deviation is that in field of all the ESR lines together, resolved splittings included, from the couplings of all the cell's In, Ga and H, taken as those isotopes, over all directions, at a g of 2 and in a much greater field. It isn't one line's width, and where one nucleus gives most of it, ESR may see separate lines. In, Ga and Zn count as bonded to O within 2.65, 2.35 and 2.5 Å, and to H within 2.45, 2.2 and 2.25, and H to O within 1.3. Such a form is almost never the stable one, and many sites have none. Of about 2,100, 99% lay over the mean of the two neighbouring charges in HSE06, and a neutral H atom by 1.7 to 3.2 eV. In eight small radicals in r²SCAN, each element's largest principal values were on average within 3% of those of PySCF with all electrons. In another, whose spin lies in a p orbital of O, r²SCAN's isotropic part there was 50% too large, and HSE06's 4%. At a Zn with spin in its d shell, the core's term that is left out can exceed the isotropic coupling. In six defects' cells in r²SCAN, four k-points moved the largest isotropic coupling by at most 3%, though in three the gap closed, so a larger cell, which wasn't tried, might not hold the electron so. LAK's and HSE06's values are at r²SCAN's structure, and would differ at their own. No second code has repeated a film. Against the largest principal values at ten nuclei, of interstitial Zn in ZnSe, H in CaF₂, muonium in MgO and the radicals ZnH, GaO and InO, HSE06's median miss was 5%, with eight within 30%, which passes our bars of 15% and three quarters. r²SCAN's was 5%, and LAK's 6%. But the only Ga and In among them, in GaO and InO, were 46 and 68% too small in HSE06, 30 and 44% in r²SCAN, and 10 and 12% in LAK. We found no measured coupling of a vacancy, or in a film."], "members": [{"member": "cell 1, site 140", "r²SCAN": 25.2, "LAK": 25.3, "HSE06": 24.6}, {"member": "cell 2, site 102", "note": "Its form relaxes to another structure in HSE06, and ionises.", "r²SCAN": 44.7, "LAK": 41.9, "HSE06": 47.3}], "agreement": {"margin": 1.0, "all methods": {"on_each_member's_sign": {"agree": 2, "disagree": 0}, "on_each_pair's_order": {"agree": 1, "disagree": 0}}, "LAK against r²SCAN": {"on_each_member's_sign": {"agree": 2, "disagree": 0}, "on_each_pair's_order": {"agree": 1, "disagree": 0}, "mean_difference": -1.35, "mean_absolute_difference_as_percent_of_the_mean_size": 4.1, "mean_absolute_difference_in_changes_between_members_as_percent_of_their_mean_size": 14.9}, "HSE06 against r²SCAN": {"on_each_member's_sign": {"agree": 2, "disagree": 0}, "on_each_pair's_order": {"agree": 1, "disagree": 0}, "mean_difference": 1.0, "mean_absolute_difference_as_percent_of_the_mean_size": 4.6, "mean_absolute_difference_in_changes_between_members_as_percent_of_their_mean_size": 16.4}}}, {"quantity": "¹H's isotropic coupling at an H that isn't a hydroxyl's at charge 0 (with a neutral H atom or a hole on O), in MHz", "methods_and_checks": ["Plane-wave PAW DFT in VASP 6.6.1, with the potentials In_d, Ga_d_GW, Zn, O and H, at 450 eV, in a periodic amorphous cell of about 72 metal atoms, made self-consistent at the one k-point (¼, ¼, ¼). Each run begins with a rough one in PBEsol, which in a charged cell gives a BRMIX warning, as it starts from neutral atoms. Every run is a single point at a structure that r²SCAN relaxed in our DFT code, in a cell that a learned potential had quenched. A defect's structure is a minimum from a search about one site. It needn't be the lowest there, nor its charge the stable one. The cell has one defect for about 100 O, and a uniform background cancels any charge. Its O are matched to the perfect film's by the least movement, which also names any vacant site, and a distance from the defect is from the nearest of that site and its H. r²SCAN and LAK are meta-GGAs, and HSE06 is a screened hybrid. A hyperfine coupling, as ESR or ENDOR sees it, is between the cell's one unpaired electron and a nucleus, with the atoms at rest, scalar relativity and no spin–orbit coupling. It has an isotropic (Fermi contact) part and a dipolar one, and its principal values include both. The core's polarisation is included for O, and left out for the metals. The nuclear g-factors are 5.586 for ¹H, −0.758 for ¹⁷O, 1.231 for ¹¹⁵In, 1.344 for ⁶⁹Ga and 0.350 for ⁶⁷Zn, from PySCF's table. An atom's spin is that within its own sphere, so the atoms' spins add up to less than one, and H's small sphere holds only about 37% of a neutral H atom's. The spread is the share of the atoms over which the spin lies, by the participation ratio of their spins' sizes. The pattern's standard deviation is that in field of all the ESR lines together, resolved splittings included, from the couplings of all the cell's In, Ga and H, taken as those isotopes, over all directions, at a g of 2 and in a much greater field. It isn't one line's width, and where one nucleus gives most of it, ESR may see separate lines. In, Ga and Zn count as bonded to O within 2.65, 2.35 and 2.5 Å, and to H within 2.45, 2.2 and 2.25, and H to O within 1.3. Such a form is almost never the stable one, and many sites have none. Of about 2,100, 99% lay over the mean of the two neighbouring charges in HSE06, and a neutral H atom by 1.7 to 3.2 eV. In eight small radicals in r²SCAN, each element's largest principal values were on average within 3% of those of PySCF with all electrons. In another, whose spin lies in a p orbital of O, r²SCAN's isotropic part there was 50% too large, and HSE06's 4%. At a Zn with spin in its d shell, the core's term that is left out can exceed the isotropic coupling. In six defects' cells in r²SCAN, four k-points moved the largest isotropic coupling by at most 3%, though in three the gap closed, so a larger cell, which wasn't tried, might not hold the electron so. LAK's and HSE06's values are at r²SCAN's structure, and would differ at their own. No second code has repeated a film. Against the largest principal values at ten nuclei, of interstitial Zn in ZnSe, H in CaF₂, muonium in MgO and the radicals ZnH, GaO and InO, HSE06's median miss was 5%, with eight within 30%, which passes our bars of 15% and three quarters. r²SCAN's was 5%, and LAK's 6%. But the only Ga and In among them, in GaO and InO, were 46 and 68% too small in HSE06, 30 and 44% in r²SCAN, and 10 and 12% in LAK. We found no measured coupling of a vacancy, or in a film."], "members": [{"member": "cell 1, site 140, H 180 (Ga)", "r²SCAN": 1139.0, "LAK": 1149.0, "HSE06": 1144.0}, {"member": "cell 2, site 102, H 180 (In)", "note": "Its form relaxes to another structure in HSE06, and ionises.", "r²SCAN": 955.0, "LAK": 953.0, "HSE06": 974.0}], "agreement": {"margin": 10.0, "all methods": {"on_each_member's_sign": {"agree": 2, "disagree": 0}, "on_each_pair's_order": {"agree": 1, "disagree": 0}}, "LAK against r²SCAN": {"on_each_member's_sign": {"agree": 2, "disagree": 0}, "on_each_pair's_order": {"agree": 1, "disagree": 0}, "mean_difference": 4.0, "mean_absolute_difference_as_percent_of_the_mean_size": 0.6, "mean_absolute_difference_in_changes_between_members_as_percent_of_their_mean_size": 6.5}, "HSE06 against r²SCAN": {"on_each_member's_sign": {"agree": 2, "disagree": 0}, "on_each_pair's_order": {"agree": 1, "disagree": 0}, "mean_difference": 12.0, "mean_absolute_difference_as_percent_of_the_mean_size": 1.1, "mean_absolute_difference_in_changes_between_members_as_percent_of_their_mean_size": 7.6}}}, {"quantity": "¹¹⁵In's isotropic coupling at the metal with the most spin at charge 0 (with a neutral H atom or a hole on O), in MHz", "methods_and_checks": ["Plane-wave PAW DFT in VASP 6.6.1, with the potentials In_d, Ga_d_GW, Zn, O and H, at 450 eV, in a periodic amorphous cell of about 72 metal atoms, made self-consistent at the one k-point (¼, ¼, ¼). Each run begins with a rough one in PBEsol, which in a charged cell gives a BRMIX warning, as it starts from neutral atoms. Every run is a single point at a structure that r²SCAN relaxed in our DFT code, in a cell that a learned potential had quenched. A defect's structure is a minimum from a search about one site. It needn't be the lowest there, nor its charge the stable one. The cell has one defect for about 100 O, and a uniform background cancels any charge. Its O are matched to the perfect film's by the least movement, which also names any vacant site, and a distance from the defect is from the nearest of that site and its H. r²SCAN and LAK are meta-GGAs, and HSE06 is a screened hybrid. A hyperfine coupling, as ESR or ENDOR sees it, is between the cell's one unpaired electron and a nucleus, with the atoms at rest, scalar relativity and no spin–orbit coupling. It has an isotropic (Fermi contact) part and a dipolar one, and its principal values include both. The core's polarisation is included for O, and left out for the metals. The nuclear g-factors are 5.586 for ¹H, −0.758 for ¹⁷O, 1.231 for ¹¹⁵In, 1.344 for ⁶⁹Ga and 0.350 for ⁶⁷Zn, from PySCF's table. An atom's spin is that within its own sphere, so the atoms' spins add up to less than one, and H's small sphere holds only about 37% of a neutral H atom's. The spread is the share of the atoms over which the spin lies, by the participation ratio of their spins' sizes. The pattern's standard deviation is that in field of all the ESR lines together, resolved splittings included, from the couplings of all the cell's In, Ga and H, taken as those isotopes, over all directions, at a g of 2 and in a much greater field. It isn't one line's width, and where one nucleus gives most of it, ESR may see separate lines. In, Ga and Zn count as bonded to O within 2.65, 2.35 and 2.5 Å, and to H within 2.45, 2.2 and 2.25, and H to O within 1.3. Such a form is almost never the stable one, and many sites have none. Of about 2,100, 99% lay over the mean of the two neighbouring charges in HSE06, and a neutral H atom by 1.7 to 3.2 eV. In eight small radicals in r²SCAN, each element's largest principal values were on average within 3% of those of PySCF with all electrons. In another, whose spin lies in a p orbital of O, r²SCAN's isotropic part there was 50% too large, and HSE06's 4%. At a Zn with spin in its d shell, the core's term that is left out can exceed the isotropic coupling. In six defects' cells in r²SCAN, four k-points moved the largest isotropic coupling by at most 3%, though in three the gap closed, so a larger cell, which wasn't tried, might not hold the electron so. LAK's and HSE06's values are at r²SCAN's structure, and would differ at their own. No second code has repeated a film. Against the largest principal values at ten nuclei, of interstitial Zn in ZnSe, H in CaF₂, muonium in MgO and the radicals ZnH, GaO and InO, HSE06's median miss was 5%, with eight within 30%, which passes our bars of 15% and three quarters. r²SCAN's was 5%, and LAK's 6%. But the only Ga and In among them, in GaO and InO, were 46 and 68% too small in HSE06, 30 and 44% in r²SCAN, and 10 and 12% in LAK. We found no measured coupling of a vacancy, or in a film."], "members": [{"member": "cell 1, site 140, In 29 (5 O)", "r²SCAN": 78.0, "LAK": 70.0, "HSE06": 68.0}, {"member": "cell 2, site 102, In 19 (5 O and 1 H)", "note": "Its form relaxes to another structure in HSE06, and ionises.", "r²SCAN": -386.0, "LAK": -354.0, "HSE06": -412.0}], "agreement": {"margin": 10.0, "all methods": {"on_each_member's_sign": {"agree": 2, "disagree": 0}, "on_each_pair's_order": {"agree": 1, "disagree": 0}}, "LAK against r²SCAN": {"on_each_member's_sign": {"agree": 2, "disagree": 0}, "on_each_pair's_order": {"agree": 1, "disagree": 0}, "mean_difference": 12.0, "mean_absolute_difference_as_percent_of_the_mean_size": 8.6, "mean_absolute_difference_in_changes_between_members_as_percent_of_their_mean_size": 8.6}, "HSE06 against r²SCAN": {"on_each_member's_sign": {"agree": 2, "disagree": 0}, "on_each_pair's_order": {"agree": 1, "disagree": 0}, "mean_difference": -18.0, "mean_absolute_difference_as_percent_of_the_mean_size": 7.8, "mean_absolute_difference_in_changes_between_members_as_percent_of_their_mean_size": 3.4}}}]}